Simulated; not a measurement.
{"formula": "Sc12Fe6Sb", "space_group": "Im-3", "property": "orbital make-up of the electronic states", "method": {"name": "r²SCAN, with Löwdin's projections of the states", "program": "our DFT code", "known_error": "In our tests on 61 crystals, our DFT code and VASP agreed within 0.05 eV on a centre and 1 point on a share nine times in ten, but another choice of orbitals often changes a share by 10 to 60% of itself, and typically moves a centre by 0.1 eV, or by 0.3 for an early metal's d and 0.7 for a metal's p."}, "notes": ["Our DFT code projects the states on free atoms' orbitals, made orthogonal by Löwdin's method, and our own script averages over energy, so counts and shares are approximate.", "A shell's centre is the mean energy of the middle 80% of its filled states, over all its element's atoms, and its marks are the means around their 10% and 90% points. Its count includes its share of the bonds, so a formally empty shell has one too.", "Energies are from the Fermi level, and states are counted down to −12 eV, or −17 for Sc 3d, Sb 5s and Sb 5p. A shell may have gaps between its marks, so its centre is a mean and needn't be a level. Weight in a distant band can pull a mark far out, and the centre too.", "Densities of states are of both spins, and are converged to about 5%, except beside narrow peaks and in dips. Those at the Fermi level are averaged over about 0.1 eV, so beside a steep edge they take in its tail.", "The rest of the states lies in shells that aren't named, such as most elements' outer s, or in no orbital, as between the atoms. Most metals' empty p shells aren't projected on, so their neighbours' counts and shares take in part of that weight.", "The d shell of Sc is wide enough to take in part of the neighbours' states, so its weight in the filled states and at the Fermi level can be too high.", "These states are calculated without spin–orbit coupling, which would split Sb 5p.", "The remaining notes are on the crystal's structure and ground state.", "r²SCAN puts the magnetic metals Cr, Fe and Co too low in energy beside many of their compounds, so one that has been made can seem unstable, most of all where that element is among its competing phases.", "r²SCAN can give a metal moments that are too large, or that the real one lacks, and can choose the wrong order."], "values": {"filled_shells": {"Sc 3d": {"electrons_per_atom": 1.9, "centre_eV": -1.49, "lower_mark_eV": -3.4, "upper_mark_eV": -0.3}, "Fe 3d": {"electrons_per_atom": 6.9, "centre_eV": -2.28, "lower_mark_eV": -3.7, "upper_mark_eV": -0.9}, "Sb 5s": {"electrons_per_atom": 1.6, "centre_eV": -10.26, "lower_mark_eV": -10.3, "upper_mark_eV": -8.2}, "Sb 5p": {"electrons_per_atom": 4.1, "centre_eV": -3.52, "lower_mark_eV": -4.6, "upper_mark_eV": -1.7}}, "states_at_the_fermi_level_per_eV_per_atom": 0.93, "mean_states_per_eV_per_atom_in_ranges_from_the_fermi_level": {"−1.5 to 0 eV": 0.95, "−0.3 to 0 eV": 0.73, "0 to 0.3 eV": 0.88, "0 to 1.5 eV": 1.19}, "shares_at_the_fermi_level_percent": {"Sc 3d": 57, "Fe 3d": 25, "Sb 5p": 1, "the rest": 17}, "states_at_the_fermi_level_per_eV_per_atom_of_its_element": {"Sc 3d": 0.85, "Fe 3d": 0.75, "Sb 5s": 0.009, "Sb 5p": 0.1}}, "structure": {"cell": {"a": 9.097}, "sites": [["Sc", "24g", 0, 0.1973, 0.2943], ["Fe", "12e", 0.1168, 0, 0.5], ["Sb", "2a", 0, 0, 0]], "relaxed_in": "r²SCAN", "starting_structure": "a calculated one from the Alexandria database"}, "ground_state": {"method": "r²SCAN", "program": "our DFT code", "energy_above_hull_meV_per_atom": 106, "magnetic_order": "ferromagnetic"}, "notes_on_the_results": {"notes": ["Within 1.5 eV of the Fermi level the density of states, per eV and atom and averaged over about 0.1 eV, is highest (1.91) at +1.05 eV. Within 1.5 eV of the Fermi level it is lowest (0.48) at −0.45 eV."]}, "run_times": {"this_property": ["Our DFT code, r²SCAN single point with density of states (19 atoms, 6×6×6 k-mesh, 10×10×10 k-mesh for the density of states, spin-polarised): 2.2 min on 16 vCPUs (Intel Xeon)."]}}